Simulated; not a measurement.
{"material": "amorphous DyLaO₃ on GaN", "family": "amorphous insulators on GaN and silicon carbide", "design": {"channel": "GaN", "host": "La", "guest": "Dy", "share": 0.5, "nitrogen": 0}, "what": "one periodic stack of amorphous DyLaO₃ and GaN(0001), with two interfaces", "formula": "Dy20Ga120La20H18N120O69", "method": "Quenched from the melt with the learned potential PET-MAD, and partly relaxed in r²SCAN (our DFT code) with the channel's inner planes held. The barriers use this stack's line-up, HSE06 edges for the channel, and dielectric-dependent PBE0 edges for the vibrating glass. The channel is two mirrored halves, whose backs are capped with hydrogen and face each other across a gap.", "check_against_measurements": {"summary": "Barriers for holes were compared with 18 photoemission values from three groups, mostly of simple oxides on GaN. A change of insulator within one group's values was 0.63 eV off, against 1.03 eV for predicting no change, but among the metal oxides alone it was hardly better than predicting no change. Barriers for electrons failed the same check (1.6 eV off, no better than no change), and oxynitrides, the interface's own dipole and the other properties are unchecked.", "properties": {"barrier for holes": {"bar": "missed, with an error in a change of 0.63 eV, where 0.5 was allowed and predicting no change gives 1.03", "least_change_taken_as_resolved": "0.65 eV"}}, "failed": {"barrier for electrons": "an error in a change of 1.63 eV, against a bar of 0.50 and 1.60 for predicting no change"}}, "known_limit": "Against 12 measured cases on GaN and SiC, ten of this method's conduction edges were within about 0.8 eV, as often high as low. MgO's was about 3 eV too low, and that of an oxide of Al and Ti 1.5 eV too high. So a change in the barrier for electrons between insulators was no better than predicting none. Where our DFT code holds a lanthanide's 4f shell in the core, it uses pslibrary's PAW files with an added f projector. That projector was set by agreement with VASP, so a repeat in VASP isn't wholly independent.", "caveats": ["The learned potential treated Dy as Y. DFT has Dy with its 4f shell in the core, so the edges leave out any 4f levels.", "By our own rule, a cell is partly crystallised if its cations' strongest Bragg peak is over half a perfect crystal's. Glassy ones have 0.15 to 0.4 of it, and some lie between.", "The hybrid's gaps of these glasses can miss those of real films by about 2 eV either way. Silica's is 9.9 eV against a measured 8.9 (Afanas'ev and Stesmans, 2000), and MgO's barriers on GaN are 2.3 eV for holes and 0.1 for electrons, against a measured 1.2 and 2.8 (Supardan and colleagues, 2019)."], "against_photoemission": "This very pair wasn't compared. In the check's La₂O₃ on GaN, the barrier for holes is 0.97 eV below one group's measured value. This design may miss by another amount.", "quench_ps": 13.8, "partly_crystallised": false, "strongest_bragg_peak_of_the_cations": 0.322, "barriers_ev": {"electrons": 1.86, "holes": 0.262}, "r2scan_gap_at_one_k_point_ev": 2.15, "largest_force_left_ev_angstrom": 0.068, "structure_from_learned_potential": {"lattice_angstrom": [[9.567, 5.524, 0.0], [-9.567, 5.524, 0.0], [0.0, 0.0, 47.429]], "sites_fractional": [["Ga", 0.0072, 0.5141, 0.5922], ["Ga", 0.1697, 0.8334, 0.5811], ["Ga", 0.9937, 0.9894, 0.5909], ["Ga", 0.1683, 0.3409, 0.5918], ["Ga", 0.3409, 0.6684, 0.5913], ["Ga", 0.3325, 0.1662, 0.5909], ["Ga", 0.5057, 0.4987, 0.594], ["Ga", 0.6695, 0.8372, 0.5905], ["Ga", 0.5014, 0.9996, 0.5947], ["Ga", 0.6689, 0.3309, 0.5952], ["Ga", 0.8331, 0.6616, 0.5809], ["Ga", 0.8353, 0.1663, 0.5948], ["N", 0.1742, 0.6687, 0.5761], ["N", 0.337, 0.0011, 0.5774], ["N", 0.1622, 0.1651, 0.5789], ["N", 0.3407, 0.5012, 0.5783], ["N", 0.503, 0.837, 0.5779], ["N", 0.5034, 0.3322, 0.5791], ["N", 0.6681, 0.6669, 0.5773], ["N", 0.8363, 0.0033, 0.5776], ["N", 0.6672, 0.1649, 0.5799], ["N", 0.8326, 0.4947, 0.5773], ["N", 0.0008, 0.8294, 0.575], ["N", 0.9991, 0.3398, 0.5796], ["Ga", 0.1675, 0.6637, 0.5351], ["Ga", 0.3378, 0.0035, 0.5357], ["Ga", 0.1663, 0.1673, 0.5374], ["Ga", 0.3344, 0.4997, 0.5372], ["Ga", 0.5, 0.8346, 0.5371], ["Ga", 0.5017, 0.3342, 0.5377], ["Ga", 0.6631, 0.6664, 0.5357], ["Ga", 0.8335, 0.0015, 0.5369], ["Ga", 0.6672, 0.1662, 0.5384], ["Ga", 0.8327, 0.4951, 0.5358], ["Ga", 0.0001, 0.8352, 0.5336], ["Ga", 0.9991, 0.3328, 0.5379], ["N", 0.0, 0.5, 0.5233], ["N", 0.1667, 0.8333, 0.5233], ["N", 0.0, 0.0, 0.5233], ["N", 0.1667, 0.3333, 0.5233], ["N", 0.3333, 0.6667, 0.5233], ["N", 0.3333, 0.1667, 0.5233], ["N", 0.5, 0.5, 0.5233], ["N", 0.6667, 0.8333, 0.5233], ["N", 0.5, 0.0, 0.5233], ["N", 0.6667, 0.3333, 0.5233], ["N", 0.8333, 0.6667, 0.5233], ["N", 0.8333, 0.1667, 0.5233], ["Ga", 0.0, 0.5, 0.4821], ["Ga", 0.1667, 0.8333, 0.4821], ["Ga", 0.0, 0.0, 0.4821], ["Ga", 0.1667, 0.3333, 0.4821], ["Ga", 0.3333, 0.6667, 0.4821], ["Ga", 0.3333, 0.1667, 0.4821], ["Ga", 0.5, 0.5, 0.4821], ["Ga", 0.6667, 0.8333, 0.4821], ["Ga", 0.5, 0.0, 0.4821], ["Ga", 0.6667, 0.3333, 0.4821], ["Ga", 0.8333, 0.6667, 0.4821], ["Ga", 0.8333, 0.1667, 0.4821], ["N", 0.1667, 0.6667, 0.4686], ["N", 0.3333, 1.0, 0.4686], ["N", 0.1667, 0.1667, 0.4686], ["N", 0.3333, 0.5, 0.4686], ["N", 0.5, 0.8333, 0.4686], ["N", 0.5, 0.3333, 0.4686], ["N", 0.6667, 0.6667, 0.4686], ["N", 0.8333, 1.0, 0.4686], ["N", 0.6667, 0.1667, 0.4686], ["N", 0.8333, 0.5, 0.4686], ["N", 0.0, 0.8333, 0.4686], ["N", 1.0, 0.3333, 0.4686], ["Ga", 0.1667, 0.6667, 0.4273], ["Ga", 0.3333, 1.0, 0.4273], ["Ga", 0.1667, 0.1667, 0.4273], ["Ga", 0.3333, 0.5, 0.4273], ["Ga", 0.5, 0.8333, 0.4273], ["Ga", 0.5, 0.3333, 0.4273], ["Ga", 0.6667, 0.6667, 0.4273], ["Ga", 0.8333, 1.0, 0.4273], ["Ga", 0.6667, 0.1667, 0.4273], ["Ga", 0.8333, 0.5, 0.4273], ["Ga", 0.0, 0.8333, 0.4273], ["Ga", 1.0, 0.3333, 0.4273], ["N", 0.0, 0.5, 0.4138], ["N", 0.1667, 0.8333, 0.4138], ["N", 0.0, 0.0, 0.4138], ["N", 0.1667, 0.3333, 0.4138], ["N", 0.3333, 0.6667, 0.4138], ["N", 0.3333, 0.1667, 0.4138], ["N", 0.5, 0.5, 0.4138], ["N", 0.6667, 0.8333, 0.4138], ["N", 0.5, 0.0, 0.4138], ["N", 0.6667, 0.3333, 0.4138], ["N", 0.8333, 0.6667, 0.4138], ["N", 0.8333, 0.1667, 0.4138], ["Ga", 0.0, 0.5, 0.3725], ["Ga", 0.1667, 0.8333, 0.3725], ["Ga", 0.0, 0.0, 0.3725], ["Ga", 0.1667, 0.3333, 0.3725], ["Ga", 0.3333, 0.6667, 0.3725], ["Ga", 0.3333, 0.1667, 0.3725], ["Ga", 0.5, 0.5, 0.3725], ["Ga", 0.6667, 0.8333, 0.3725], ["Ga", 0.5, 0.0, 0.3725], ["Ga", 0.6667, 0.3333, 0.3725], ["Ga", 0.8333, 0.6667, 0.3725], ["Ga", 0.8333, 0.1667, 0.3725], ["N", 0.1667, 0.6667, 0.359], ["N", 0.3333, 1.0, 0.359], ["N", 0.1667, 0.1667, 0.359], ["N", 0.3333, 0.5, 0.359], ["N", 0.5, 0.8333, 0.359], ["N", 0.5, 0.3333, 0.359], ["N", 0.6667, 0.6667, 0.359], ["N", 0.8333, 1.0, 0.359], ["N", 0.6667, 0.1667, 0.359], ["N", 0.8333, 0.5, 0.359], ["N", 0.0, 0.8333, 0.359], ["N", 1.0, 0.3333, 0.359], ["H", 0.3333, 1.0, 0.3375], ["H", 0.1667, 0.1667, 0.3375], ["H", 0.3333, 0.5, 0.3375], ["H", 0.5, 0.8333, 0.3375], ["H", 0.6667, 0.6667, 0.3375], ["H", 0.6667, 0.1667, 0.3375], ["H", 0.8333, 0.5, 0.3375], ["H", 0.0, 0.8333, 0.3375], ["H", 1.0, 0.3333, 0.3375], ["Ga", 0.997, 0.4935, 0.998], ["Ga", 0.1707, 0.836, 0.9979], ["Ga", 0.9987, 0.996, 0.0011], ["Ga", 0.1696, 0.3329, 0.0092], ["Ga", 0.3254, 0.6638, 0.9978], ["Ga", 0.3406, 0.1677, 0.9988], ["Ga", 0.4983, 0.5029, 0.9987], ["Ga", 0.6667, 0.83, 0.9979], ["Ga", 0.5054, 0.9959, 0.9984], ["Ga", 0.6678, 0.3316, 0.0002], ["Ga", 0.8354, 0.6621, 0.9993], ["Ga", 0.8321, 0.1612, 0.0104], ["N", 0.1606, 0.6631, 0.0126], ["N", 0.3396, 0.001, 0.0127], ["N", 0.1696, 0.1647, 0.0136], ["N", 0.333, 0.5021, 0.0141], ["N", 0.4983, 0.8267, 0.0124], ["N", 0.5022, 0.3366, 0.0129], ["N", 0.6683, 0.6654, 0.0129], ["N", 0.8311, 0.994, 0.0148], ["N", 0.6668, 0.1651, 0.0147], ["N", 0.8343, 0.4957, 0.0136], ["N", 0.002, 0.8316, 0.0132], ["N", 0.0006, 0.3301, 0.015], ["Ga", 0.1662, 0.6669, 0.0538], ["Ga", 0.3339, 0.9994, 0.054], ["Ga", 0.1676, 0.164, 0.0557], ["Ga", 0.3369, 0.504, 0.0557], ["Ga", 0.5, 0.8325, 0.0537], ["Ga", 0.5002, 0.3342, 0.0542], ["Ga", 0.6674, 0.6666, 0.054], ["Ga", 0.8323, 0.9957, 0.0562], ["Ga", 0.6632, 0.1663, 0.0561], ["Ga", 0.8336, 0.5, 0.0544], ["Ga", 0.0006, 0.8316, 0.0543], ["Ga", 0.0005, 0.3359, 0.0571], ["N", 0.0, 0.5, 0.0683], ["N", 0.1667, 0.8333, 0.0683], ["N", 0.0, 0.0, 0.0683], ["N", 0.1667, 0.3333, 0.0683], ["N", 0.3333, 0.6667, 0.0683], ["N", 0.3333, 0.1667, 0.0683], ["N", 0.5, 0.5, 0.0683], ["N", 0.6667, 0.8333, 0.0683], ["N", 0.5, 0.0, 0.0683], ["N", 0.6667, 0.3333, 0.0683], ["N", 0.8333, 0.6667, 0.0683], ["N", 0.8333, 0.1667, 0.0683], ["Ga", 0.0, 0.5, 0.1095], ["Ga", 0.1667, 0.8333, 0.1095], ["Ga", 0.0, 0.0, 0.1095], ["Ga", 0.1667, 0.3333, 0.1095], ["Ga", 0.3333, 0.6667, 0.1095], ["Ga", 0.3333, 0.1667, 0.1095], ["Ga", 0.5, 0.5, 0.1095], ["Ga", 0.6667, 0.8333, 0.1095], ["Ga", 0.5, 0.0, 0.1095], ["Ga", 0.6667, 0.3333, 0.1095], ["Ga", 0.8333, 0.6667, 0.1095], ["Ga", 0.8333, 0.1667, 0.1095], ["N", 0.1667, 0.6667, 0.123], ["N", 0.3333, 1.0, 0.123], ["N", 0.1667, 0.1667, 0.123], ["N", 0.3333, 0.5, 0.123], ["N", 0.5, 0.8333, 0.123], ["N", 0.5, 0.3333, 0.123], ["N", 0.6667, 0.6667, 0.123], ["N", 0.8333, 1.0, 0.123], ["N", 0.6667, 0.1667, 0.123], ["N", 0.8333, 0.5, 0.123], ["N", 0.0, 0.8333, 0.123], ["N", 1.0, 0.3333, 0.123], ["Ga", 0.1667, 0.6667, 0.1643], ["Ga", 0.3333, 1.0, 0.1643], ["Ga", 0.1667, 0.1667, 0.1643], ["Ga", 0.3333, 0.5, 0.1643], ["Ga", 0.5, 0.8333, 0.1643], ["Ga", 0.5, 0.3333, 0.1643], ["Ga", 0.6667, 0.6667, 0.1643], ["Ga", 0.8333, 1.0, 0.1643], ["Ga", 0.6667, 0.1667, 0.1643], ["Ga", 0.8333, 0.5, 0.1643], ["Ga", 0.0, 0.8333, 0.1643], ["Ga", 1.0, 0.3333, 0.1643], ["N", 0.0, 0.5, 0.1778], ["N", 0.1667, 0.8333, 0.1778], ["N", 0.0, 0.0, 0.1778], ["N", 0.1667, 0.3333, 0.1778], ["N", 0.3333, 0.6667, 0.1778], ["N", 0.3333, 0.1667, 0.1778], ["N", 0.5, 0.5, 0.1778], ["N", 0.6667, 0.8333, 0.1778], ["N", 0.5, 0.0, 0.1778], ["N", 0.6667, 0.3333, 0.1778], ["N", 0.8333, 0.6667, 0.1778], ["N", 0.8333, 0.1667, 0.1778], ["Ga", 0.0, 0.5, 0.219], ["Ga", 0.1667, 0.8333, 0.219], ["Ga", 0.0, 0.0, 0.219], ["Ga", 0.1667, 0.3333, 0.219], ["Ga", 0.3333, 0.6667, 0.219], ["Ga", 0.3333, 0.1667, 0.219], ["Ga", 0.5, 0.5, 0.219], ["Ga", 0.6667, 0.8333, 0.219], ["Ga", 0.5, 0.0, 0.219], ["Ga", 0.6667, 0.3333, 0.219], ["Ga", 0.8333, 0.6667, 0.219], ["Ga", 0.8333, 0.1667, 0.219], ["N", 0.1667, 0.6667, 0.2325], ["N", 0.3333, 1.0, 0.2325], ["N", 0.1667, 0.1667, 0.2325], ["N", 0.3333, 0.5, 0.2325], ["N", 0.5, 0.8333, 0.2325], ["N", 0.5, 0.3333, 0.2325], ["N", 0.6667, 0.6667, 0.2325], ["N", 0.8333, 1.0, 0.2325], ["N", 0.6667, 0.1667, 0.2325], ["N", 0.8333, 0.5, 0.2325], ["N", 0.0, 0.8333, 0.2325], ["N", 1.0, 0.3333, 0.2325], ["H", 0.3333, 1.0, 0.254], ["H", 0.1667, 0.1667, 0.254], ["H", 0.3333, 0.5, 0.254], ["H", 0.5, 0.8333, 0.254], ["H", 0.6667, 0.6667, 0.254], ["H", 0.6667, 0.1667, 0.254], ["H", 0.8333, 0.5, 0.254], ["H", 0.0, 0.8333, 0.254], ["H", 1.0, 0.3333, 0.254], ["Dy", 0.1405, 0.2852, 0.7071], ["O", 0.4976, 0.9332, 0.8188], ["O", 0.6857, 0.8354, 0.9595], ["O", 0.1524, 0.3511, 0.8249], ["O", 0.3156, 0.9505, 0.7724], ["O", 0.5498, 0.0112, 0.961], ["O", 0.6138, 0.619, 0.8137], ["La", 0.4299, 0.3321, 0.7393], ["La", 0.7836, 0.7167, 0.6502], ["Dy", 0.9545, 0.0524, 0.756], ["Dy", 0.7079, 0.1304, 0.8103], ["O", 0.5643, 0.7938, 0.876], ["La", 0.3709, 0.5326, 0.6602], ["O", 0.9405, 0.021, 0.9048], ["O", 0.3684, 0.7709, 0.6855], ["O", 0.8981, 0.6788, 0.7996], ["O", 0.3108, 0.295, 0.6758], ["La", 0.1595, 0.186, 0.9371], ["O", 0.0166, 0.0813, 0.6849], ["Dy", 0.0848, 0.9424, 0.7037], ["La", 0.7113, 0.4387, 0.7932], ["O", 0.4379, 0.4827, 0.8571], ["O", 0.3119, 0.1371, 0.6287], ["O", 0.0363, 0.9849, 0.7924], ["Dy", 0.3689, 0.7793, 0.7862], ["O", 0.3087, 0.5556, 0.782], ["O", 0.9898, 0.0119, 0.9634], ["Dy", 0.7168, 0.3237, 0.8705], ["O", 0.478, 0.9869, 0.6335], ["O", 0.5482, 0.3147, 0.8968], ["O", 0.1499, 0.5998, 0.8639], ["O", 0.9461, 0.8372, 0.7395], ["O", 0.976, 0.2577, 0.7371], ["O", 0.7851, 0.5431, 0.8575], ["O", 0.4363, 0.7892, 0.7429], ["O", 0.4799, 0.5143, 0.9604], ["O", 0.1789, 0.145, 0.735], ["La", 0.0956, 0.6549, 0.9314], ["La", 0.4267, 0.9822, 0.7232], ["Dy", 0.2487, 0.6256, 0.7187], ["O", 0.1471, 0.6755, 0.7984], ["O", 0.1895, 0.8522, 0.9597], ["La", 0.0507, 0.4248, 0.7862], ["O", 0.1845, 0.8658, 0.8476], ["Dy", 0.0842, 0.8107, 0.7721], ["O", 0.5379, 0.5138, 0.6322], ["O", 0.6559, 0.7512, 0.6837], ["O", 0.3415, 0.1793, 0.9603], ["O", 0.3615, 0.4963, 0.7194], ["Dy", 0.385, 0.46, 0.8119], ["La", 0.6285, 0.4676, 0.9361], ["O", 0.837, 0.1597, 0.6337], ["La", 0.0682, 0.3757, 0.871], ["Dy", 0.8792, 0.6019, 0.7223], ["O", 0.5201, 0.2242, 0.7141], ["Dy", 0.76, 0.9921, 0.8794], ["O", 0.6602, 0.5385, 0.7428], ["O", 0.3308, 0.8106, 0.9099], ["O", 0.2181, 0.1402, 0.8453], ["O", 0.0005, 0.7771, 0.9071], ["La", 0.7902, 0.2254, 0.9392], ["O", 0.1358, 0.4647, 0.6848], ["O", 0.6802, 0.8306, 0.6283], ["Dy", 0.6519, 0.643, 0.8633], ["O", 0.4341, 0.3126, 0.7901], ["La", 0.395, 0.0288, 0.9316], ["O", 0.9809, 0.4422, 0.961], ["La", 0.6085, 0.7208, 0.7319], ["O", 0.5897, 0.2259, 0.8321], ["O", 0.8955, 0.3804, 0.9014], ["O", 0.9101, 0.1574, 0.7916], ["La", 0.3604, 0.803, 0.8627], ["O", 0.6548, 0.2055, 0.7727], ["Dy", 0.3529, 0.2856, 0.8777], ["O", 0.8909, 0.4101, 0.8207], ["O", 0.9861, 0.9366, 0.6278], ["O", 0.8822, 0.4664, 0.7573], ["O", 0.1701, 0.3495, 0.6302], ["O", 0.6681, 0.3106, 0.9617], ["La", 0.652, 0.962, 0.662], ["O", 0.8384, 0.6477, 0.9607], ["Dy", 0.8657, 0.8281, 0.935], ["La", 0.246, 0.8051, 0.6517], ["O", 0.8551, 0.1596, 0.8495], ["O", 0.8625, 0.8922, 0.8473], ["O", 0.3004, 0.6502, 0.9599], ["O", 0.2416, 0.0884, 0.9048], ["O", 0.6733, 0.6689, 0.9108], ["Dy", 0.0023, 0.6371, 0.837], ["O", 0.8264, 0.414, 0.6969], ["O", 0.6604, 0.105, 0.9006], ["O", 0.1255, 0.727, 0.731], ["O", 0.6537, 0.0595, 0.7057], ["O", 0.6899, 0.3408, 0.6335], ["La", 0.3632, 0.0897, 0.8132], ["O", 0.2871, 0.9861, 0.6842], ["O", 0.2172, 0.3433, 0.9011], ["O", 0.0216, 0.5847, 0.6281], ["Dy", 0.8014, 0.8043, 0.8026], ["La", 0.4888, 0.7201, 0.9318], ["Dy", 0.7723, 0.2601, 0.7317], ["O", 0.9508, 0.7405, 0.682], ["Dy", 0.0752, 0.9398, 0.8763], ["O", 0.7383, 0.8824, 0.7664], ["La", 0.9229, 0.3876, 0.6564], ["Dy", 0.1316, 0.1482, 0.6456], ["O", 0.3333, 0.6744, 0.6293], ["La", 0.4819, 0.2311, 0.6632], ["Dy", 0.0226, 0.1225, 0.8253]]}, "structure_after_r2scan": {"lattice_angstrom": [[9.567, 5.524, 0.0], [-9.567, 5.524, 0.0], [0.0, 0.0, 47.429]], "sites_fractional": [["Ga", 0.0048, 0.5148, 0.5924], ["Ga", 0.1669, 0.8335, 0.5819], ["Ga", 0.9928, 0.9917, 0.5916], ["Ga", 0.1664, 0.3408, 0.5923], ["Ga", 0.3384, 0.6698, 0.5921], ["Ga", 0.3308, 0.1668, 0.5916], ["Ga", 0.5021, 0.4991, 0.5948], ["Ga", 0.6681, 0.8391, 0.5908], ["Ga", 0.4995, 0.0006, 0.5948], ["Ga", 0.6654, 0.3315, 0.5951], ["Ga", 0.8329, 0.6628, 0.5825], ["Ga", 0.8328, 0.1685, 0.5954], ["N", 0.1721, 0.6692, 0.5762], ["N", 0.3348, 0.0016, 0.5776], ["N", 0.1613, 0.166, 0.5789], ["N", 0.3384, 0.5026, 0.5786], ["N", 0.501, 0.8376, 0.578], ["N", 0.5006, 0.3335, 0.5792], ["N", 0.6669, 0.6676, 0.578], ["N", 0.8355, 0.0056, 0.5779], ["N", 0.6651, 0.166, 0.5798], ["N", 0.8304, 0.4953, 0.5773], ["N", 0.999, 0.8312, 0.5752], ["N", 0.9978, 0.3408, 0.5798], ["Ga", 0.1675, 0.6642, 0.5355], ["Ga", 0.3374, 0.0034, 0.5362], ["Ga", 0.166, 0.1674, 0.5377], ["Ga", 0.3342, 0.5, 0.5377], ["Ga", 0.4997, 0.8346, 0.5374], ["Ga", 0.5011, 0.3343, 0.5381], ["Ga", 0.6633, 0.6664, 0.5364], ["Ga", 0.8336, 0.0021, 0.5373], ["Ga", 0.6668, 0.1664, 0.5386], ["Ga", 0.8323, 0.4958, 0.5362], ["Ga", 0.9996, 0.835, 0.5342], ["Ga", 0.9988, 0.333, 0.5382], ["N", 0.0, 0.5, 0.5233], ["N", 0.1667, 0.8333, 0.5233], ["N", 0.0, 0.0, 0.5233], ["N", 0.1667, 0.3333, 0.5233], ["N", 0.3333, 0.6667, 0.5233], ["N", 0.3333, 0.1667, 0.5233], ["N", 0.5, 0.5, 0.5233], ["N", 0.6667, 0.8333, 0.5233], ["N", 0.5, 0.0, 0.5233], ["N", 0.6667, 0.3333, 0.5233], ["N", 0.8333, 0.6667, 0.5233], ["N", 0.8333, 0.1667, 0.5233], ["Ga", 0.0, 0.5, 0.4821], ["Ga", 0.1667, 0.8333, 0.4821], ["Ga", 0.0, 0.0, 0.4821], ["Ga", 0.1667, 0.3333, 0.4821], ["Ga", 0.3333, 0.6667, 0.4821], ["Ga", 0.3333, 0.1667, 0.4821], ["Ga", 0.5, 0.5, 0.4821], ["Ga", 0.6667, 0.8333, 0.4821], ["Ga", 0.5, 0.0, 0.4821], ["Ga", 0.6667, 0.3333, 0.4821], ["Ga", 0.8333, 0.6667, 0.4821], ["Ga", 0.8333, 0.1667, 0.4821], ["N", 0.1667, 0.6667, 0.4686], ["N", 0.3333, 1.0, 0.4686], ["N", 0.1667, 0.1667, 0.4686], ["N", 0.3333, 0.5, 0.4686], ["N", 0.5, 0.8333, 0.4686], ["N", 0.5, 0.3333, 0.4686], ["N", 0.6667, 0.6667, 0.4686], ["N", 0.8333, 1.0, 0.4686], ["N", 0.6667, 0.1667, 0.4686], ["N", 0.8333, 0.5, 0.4686], ["N", 0.0, 0.8333, 0.4686], ["N", 1.0, 0.3333, 0.4686], ["Ga", 0.1667, 0.6667, 0.4273], ["Ga", 0.3333, 1.0, 0.4273], ["Ga", 0.1667, 0.1667, 0.4273], ["Ga", 0.3333, 0.5, 0.4273], ["Ga", 0.5, 0.8333, 0.4273], ["Ga", 0.5, 0.3333, 0.4273], ["Ga", 0.6667, 0.6667, 0.4273], ["Ga", 0.8333, 1.0, 0.4273], ["Ga", 0.6667, 0.1667, 0.4273], ["Ga", 0.8333, 0.5, 0.4273], ["Ga", 0.0, 0.8333, 0.4273], ["Ga", 1.0, 0.3333, 0.4273], ["N", 0.0, 0.5, 0.4138], ["N", 0.1667, 0.8333, 0.4138], ["N", 0.0, 0.0, 0.4138], ["N", 0.1667, 0.3333, 0.4138], ["N", 0.3333, 0.6667, 0.4138], ["N", 0.3333, 0.1667, 0.4138], ["N", 0.5, 0.5, 0.4138], ["N", 0.6667, 0.8333, 0.4138], ["N", 0.5, 0.0, 0.4138], ["N", 0.6667, 0.3333, 0.4138], ["N", 0.8333, 0.6667, 0.4138], ["N", 0.8333, 0.1667, 0.4138], ["Ga", 0.0, 0.5, 0.3725], ["Ga", 0.1667, 0.8333, 0.3725], ["Ga", 0.0, 0.0, 0.3725], ["Ga", 0.1667, 0.3333, 0.3725], ["Ga", 0.3333, 0.6667, 0.3725], ["Ga", 0.3333, 0.1667, 0.3725], ["Ga", 0.5, 0.5, 0.3725], ["Ga", 0.6667, 0.8333, 0.3725], ["Ga", 0.5, 0.0, 0.3725], ["Ga", 0.6667, 0.3333, 0.3725], ["Ga", 0.8333, 0.6667, 0.3725], ["Ga", 0.8333, 0.1667, 0.3725], ["N", 0.1667, 0.6667, 0.359], ["N", 0.3333, 1.0, 0.359], ["N", 0.1667, 0.1667, 0.359], ["N", 0.3333, 0.5, 0.359], ["N", 0.5, 0.8333, 0.359], ["N", 0.5, 0.3333, 0.359], ["N", 0.6667, 0.6667, 0.359], ["N", 0.8333, 1.0, 0.359], ["N", 0.6667, 0.1667, 0.359], ["N", 0.8333, 0.5, 0.359], ["N", 0.0, 0.8333, 0.359], ["N", 1.0, 0.3333, 0.359], ["H", 0.3333, 1.0, 0.3375], ["H", 0.1667, 0.1667, 0.3375], ["H", 0.3333, 0.5, 0.3375], ["H", 0.5, 0.8333, 0.3375], ["H", 0.6667, 0.6667, 0.3375], ["H", 0.6667, 0.1667, 0.3375], ["H", 0.8333, 0.5, 0.3375], ["H", 0.0, 0.8333, 0.3375], ["H", 1.0, 0.3333, 0.3375], ["Ga", 0.9976, 0.4972, 0.9976], ["Ga", 0.1699, 0.8375, 0.9973], ["Ga", 0.9983, 0.9973, 0.001], ["Ga", 0.1692, 0.3341, 0.0088], ["Ga", 0.325, 0.6644, 0.9974], ["Ga", 0.34, 0.1692, 0.9987], ["Ga", 0.4979, 0.5035, 0.9987], ["Ga", 0.6664, 0.8306, 0.9983], ["Ga", 0.5035, 0.9952, 0.998], ["Ga", 0.6669, 0.3322, 0.9995], ["Ga", 0.8348, 0.6636, 0.9989], ["Ga", 0.8316, 0.1618, 0.0096], ["N", 0.1612, 0.6653, 0.0126], ["N", 0.3389, 0.0021, 0.0126], ["N", 0.1692, 0.1658, 0.0138], ["N", 0.3327, 0.503, 0.0141], ["N", 0.4977, 0.8272, 0.0127], ["N", 0.5023, 0.3374, 0.013], ["N", 0.6682, 0.666, 0.0131], ["N", 0.831, 0.9954, 0.0151], ["N", 0.6661, 0.1655, 0.0143], ["N", 0.8336, 0.4967, 0.0134], ["N", 0.0013, 0.8327, 0.0131], ["N", 0.9999, 0.3317, 0.0146], ["Ga", 0.1662, 0.6673, 0.0535], ["Ga", 0.3338, 0.9995, 0.0536], ["Ga", 0.1676, 0.1643, 0.0554], ["Ga", 0.3368, 0.5041, 0.0554], ["Ga", 0.4996, 0.8324, 0.0536], ["Ga", 0.5004, 0.3344, 0.054], ["Ga", 0.6675, 0.6666, 0.0539], ["Ga", 0.8323, 0.9961, 0.056], ["Ga", 0.663, 0.1664, 0.0555], ["Ga", 0.8334, 0.5001, 0.054], ["Ga", 0.0005, 0.8316, 0.054], ["Ga", 0.0002, 0.3359, 0.0566], ["N", 0.0, 0.5, 0.0683], ["N", 0.1667, 0.8333, 0.0683], ["N", 0.0, 0.0, 0.0683], ["N", 0.1667, 0.3333, 0.0683], ["N", 0.3333, 0.6667, 0.0683], ["N", 0.3333, 0.1667, 0.0683], ["N", 0.5, 0.5, 0.0683], ["N", 0.6667, 0.8333, 0.0683], ["N", 0.5, 0.0, 0.0683], ["N", 0.6667, 0.3333, 0.0683], ["N", 0.8333, 0.6667, 0.0683], ["N", 0.8333, 0.1667, 0.0683], ["Ga", 0.0, 0.5, 0.1095], ["Ga", 0.1667, 0.8333, 0.1095], ["Ga", 0.0, 0.0, 0.1095], ["Ga", 0.1667, 0.3333, 0.1095], ["Ga", 0.3333, 0.6667, 0.1095], ["Ga", 0.3333, 0.1667, 0.1095], ["Ga", 0.5, 0.5, 0.1095], ["Ga", 0.6667, 0.8333, 0.1095], ["Ga", 0.5, 0.0, 0.1095], ["Ga", 0.6667, 0.3333, 0.1095], ["Ga", 0.8333, 0.6667, 0.1095], ["Ga", 0.8333, 0.1667, 0.1095], ["N", 0.1667, 0.6667, 0.123], ["N", 0.3333, 1.0, 0.123], ["N", 0.1667, 0.1667, 0.123], ["N", 0.3333, 0.5, 0.123], ["N", 0.5, 0.8333, 0.123], ["N", 0.5, 0.3333, 0.123], ["N", 0.6667, 0.6667, 0.123], ["N", 0.8333, 1.0, 0.123], ["N", 0.6667, 0.1667, 0.123], ["N", 0.8333, 0.5, 0.123], ["N", 0.0, 0.8333, 0.123], ["N", 1.0, 0.3333, 0.123], ["Ga", 0.1667, 0.6667, 0.1643], ["Ga", 0.3333, 1.0, 0.1643], ["Ga", 0.1667, 0.1667, 0.1643], ["Ga", 0.3333, 0.5, 0.1643], ["Ga", 0.5, 0.8333, 0.1643], ["Ga", 0.5, 0.3333, 0.1643], ["Ga", 0.6667, 0.6667, 0.1643], ["Ga", 0.8333, 1.0, 0.1643], ["Ga", 0.6667, 0.1667, 0.1643], ["Ga", 0.8333, 0.5, 0.1643], ["Ga", 0.0, 0.8333, 0.1643], ["Ga", 1.0, 0.3333, 0.1643], ["N", 0.0, 0.5, 0.1778], ["N", 0.1667, 0.8333, 0.1778], ["N", 0.0, 0.0, 0.1778], ["N", 0.1667, 0.3333, 0.1778], ["N", 0.3333, 0.6667, 0.1778], ["N", 0.3333, 0.1667, 0.1778], ["N", 0.5, 0.5, 0.1778], ["N", 0.6667, 0.8333, 0.1778], ["N", 0.5, 0.0, 0.1778], ["N", 0.6667, 0.3333, 0.1778], ["N", 0.8333, 0.6667, 0.1778], ["N", 0.8333, 0.1667, 0.1778], ["Ga", 0.0, 0.5, 0.219], ["Ga", 0.1667, 0.8333, 0.219], ["Ga", 0.0, 0.0, 0.219], ["Ga", 0.1667, 0.3333, 0.219], ["Ga", 0.3333, 0.6667, 0.219], ["Ga", 0.3333, 0.1667, 0.219], ["Ga", 0.5, 0.5, 0.219], ["Ga", 0.6667, 0.8333, 0.219], ["Ga", 0.5, 0.0, 0.219], ["Ga", 0.6667, 0.3333, 0.219], ["Ga", 0.8333, 0.6667, 0.219], ["Ga", 0.8333, 0.1667, 0.219], ["N", 0.1667, 0.6667, 0.2325], ["N", 0.3333, 1.0, 0.2325], ["N", 0.1667, 0.1667, 0.2325], ["N", 0.3333, 0.5, 0.2325], ["N", 0.5, 0.8333, 0.2325], ["N", 0.5, 0.3333, 0.2325], ["N", 0.6667, 0.6667, 0.2325], ["N", 0.8333, 1.0, 0.2325], ["N", 0.6667, 0.1667, 0.2325], ["N", 0.8333, 0.5, 0.2325], ["N", 0.0, 0.8333, 0.2325], ["N", 1.0, 0.3333, 0.2325], ["H", 0.3333, 1.0, 0.254], ["H", 0.1667, 0.1667, 0.254], ["H", 0.3333, 0.5, 0.254], ["H", 0.5, 0.8333, 0.254], ["H", 0.6667, 0.6667, 0.254], ["H", 0.6667, 0.1667, 0.254], ["H", 0.8333, 0.5, 0.254], ["H", 0.0, 0.8333, 0.254], ["H", 1.0, 0.3333, 0.254], ["Dy", 0.1195, 0.2863, 0.7075], ["O", 0.4852, 0.9379, 0.8192], ["O", 0.6878, 0.8397, 0.9603], ["O", 0.1406, 0.3556, 0.825], ["O", 0.3017, 0.9537, 0.7727], ["O", 0.5417, 0.0031, 0.9607], ["O", 0.6014, 0.621, 0.8143], ["La", 0.4112, 0.3358, 0.7393], ["La", 0.7695, 0.7182, 0.6512], ["Dy", 0.9353, 0.0548, 0.7565], ["Dy", 0.6951, 0.131, 0.8106], ["O", 0.5567, 0.8012, 0.8763], ["La", 0.3615, 0.5367, 0.662], ["O", 0.9337, 0.0264, 0.9052], ["O", 0.3481, 0.7729, 0.6866], ["O", 0.886, 0.6841, 0.8006], ["O", 0.3039, 0.2981, 0.6778], ["La", 0.1563, 0.1901, 0.937], ["O", 0.0034, 0.0837, 0.6852], ["Dy", 0.0686, 0.9446, 0.7051], ["La", 0.6977, 0.4433, 0.7944], ["O", 0.4258, 0.4903, 0.8578], ["O", 0.312, 0.1402, 0.6293], ["O", 0.0209, 0.9878, 0.7925], ["Dy", 0.354, 0.7829, 0.7868], ["O", 0.297, 0.5608, 0.7834], ["O", 0.9861, 0.0172, 0.9637], ["Dy", 0.7114, 0.3331, 0.8697], ["O", 0.4744, 0.9898, 0.6334], ["O", 0.541, 0.317, 0.8969], ["O", 0.1389, 0.6104, 0.8667], ["O", 0.9244, 0.8404, 0.7405], ["O", 0.9547, 0.2593, 0.7368], ["O", 0.7723, 0.5485, 0.8576], ["O", 0.4136, 0.788, 0.7432], ["O", 0.4797, 0.516, 0.9608], ["O", 0.1576, 0.1469, 0.7357], ["La", 0.0964, 0.6645, 0.9294], ["La", 0.4079, 0.9831, 0.7235], ["Dy", 0.2261, 0.6275, 0.7192], ["O", 0.1329, 0.6797, 0.7988], ["O", 0.1849, 0.8555, 0.9594], ["La", 0.0364, 0.4279, 0.7868], ["O", 0.1765, 0.8741, 0.8468], ["Dy", 0.0694, 0.8157, 0.7727], ["O", 0.5285, 0.5143, 0.6331], ["O", 0.6305, 0.7456, 0.6836], ["O", 0.3399, 0.1846, 0.9606], ["O", 0.3395, 0.499, 0.7197], ["Dy", 0.3731, 0.4629, 0.8124], ["La", 0.6278, 0.4759, 0.9355], ["O", 0.8281, 0.1672, 0.6341], ["La", 0.0603, 0.3827, 0.8702], ["Dy", 0.8589, 0.6078, 0.7233], ["O", 0.5085, 0.2284, 0.7156], ["Dy", 0.7548, 0.9969, 0.8797], ["O", 0.6421, 0.5447, 0.7427], ["O", 0.3325, 0.8255, 0.9103], ["O", 0.2111, 0.1494, 0.8452], ["O", 0.9962, 0.7827, 0.906], ["La", 0.7965, 0.2364, 0.938], ["O", 0.1192, 0.4679, 0.6848], ["O", 0.676, 0.8382, 0.6284], ["Dy", 0.6402, 0.6494, 0.8635], ["O", 0.4224, 0.318, 0.7901], ["La", 0.4042, 0.0472, 0.9306], ["O", 0.9834, 0.4507, 0.9606], ["La", 0.5892, 0.725, 0.733], ["O", 0.5817, 0.2311, 0.8322], ["O", 0.8884, 0.39, 0.9012], ["O", 0.8993, 0.1632, 0.7922], ["La", 0.3534, 0.8103, 0.8628], ["O", 0.6464, 0.2113, 0.7735], ["Dy", 0.3456, 0.2918, 0.8777], ["O", 0.8842, 0.4177, 0.8232], ["O", 0.9865, 0.9394, 0.6283], ["O", 0.8696, 0.4748, 0.7574], ["O", 0.1689, 0.3469, 0.6305], ["O", 0.663, 0.3113, 0.961], ["La", 0.6435, 0.9667, 0.6625], ["O", 0.8385, 0.6529, 0.9605], ["Dy", 0.8646, 0.8339, 0.9347], ["La", 0.2389, 0.8142, 0.6517], ["O", 0.8454, 0.1632, 0.8497], ["O", 0.8533, 0.8982, 0.8477], ["O", 0.3003, 0.6509, 0.9598], ["O", 0.236, 0.093, 0.9044], ["O", 0.671, 0.6802, 0.911], ["Dy", 0.9927, 0.6453, 0.8379], ["O", 0.8058, 0.4204, 0.6969], ["O", 0.6558, 0.1094, 0.9016], ["O", 0.1098, 0.7397, 0.7309], ["O", 0.6376, 0.0648, 0.7053], ["O", 0.682, 0.345, 0.6333], ["La", 0.3532, 0.094, 0.8132], ["O", 0.2703, 0.993, 0.6839], ["O", 0.2038, 0.3422, 0.9005], ["O", 0.0123, 0.589, 0.6276], ["Dy", 0.7879, 0.808, 0.8032], ["La", 0.4925, 0.7416, 0.9321], ["Dy", 0.7531, 0.2656, 0.7319], ["O", 0.9315, 0.7445, 0.6833], ["Dy", 0.0694, 0.9482, 0.8757], ["O", 0.718, 0.8864, 0.7681], ["La", 0.9078, 0.3945, 0.6574], ["Dy", 0.1327, 0.1499, 0.6472], ["O", 0.3258, 0.6774, 0.6298], ["La", 0.4791, 0.2394, 0.6648], ["Dy", 0.0113, 0.1261, 0.8254]]}, "definitions": "The barrier for holes is the channel's valence edge less the insulator's, and that for electrons is the insulator's conduction edge less the channel's. By our own rule, the glass's valence edge passes over one filled level for every 20 anions, which in oxides usually puts it 0.2 to 0.7 eV under the highest, and with nitrogen can put it further. Its conduction edge passes over up to as many empty levels that are spread over fewer than ten atoms.", "run_times": ["r²SCAN and HSE06 on the channel's crystal in our DFT code (4 atoms): 11 s on 16 vCPUs (Intel Xeon).", "melt, quench and vibrations of the glass with PET-MAD, 6 runs (95 atoms): 1,650 to 1,878 s each on 4 vCPUs (AMD EPYC).", "r²SCAN relaxation of the glass in our DFT code, 6 runs (95 atoms): 185 to 616 s each on 16 vCPUs (AMD EPYC, Intel Xeon).", "levels of the glass in our DFT code, once with HSE06 and twice with dielectric-dependent PBE0, 6 runs (95 atoms): 263 to 731 s each on 16 vCPUs (AMD EPYC, Intel Xeon).", "melt and quench of the insulator on the channel with PET-MAD, 10 runs (277 atoms): 744 to 3,292 s each on 16 vCPUs (AMD EPYC, Intel Xeon).", "r²SCAN relaxation of the stack in our DFT code, 10 runs (367 atoms): 502 to 929 s each on 16 vCPUs (AMD EPYC, Intel Xeon)."]}